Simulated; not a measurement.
{"formula": "Ca2FeMoO6", "space_group": "C2/m", "property": "band gap and magnetic moments under pressure", "method": {"name": "r²SCAN+U (U = 2.5 eV on Fe and 2.7 eV on Mo), from cells of slightly less and more volume with the shape and atoms relaxed, at 0 K", "program": "dft", "known_error": "In our tests of r²SCAN on nine mostly stiff crystals without moments, the gap's dE/d ln V was on average 1.0 eV from the measured one and its dE/dP 7 meV per GPa, though a soft crystal's error per GPa can be many times that, and those tests say nothing of a magnet's slopes."}, "notes": ["The remaining notes are on the crystal's structure and ground state.", "In our tests on oxides, the gap in r²SCAN with a U missed measured ones by 0.5 eV on average, and was about as often too wide as too narrow.", "r²SCAN+U can choose the wrong magnetic order, or give one to a crystal that really has none."], "caution": "Some of these results are doubtful; see the notes after them.", "structure": {"cell": {"a": 9.428, "b": 5.53, "c": 5.549, "beta": 125.66}, "sites": [["Ca", "4i", 0.2503, 0, 0.7317], ["Fe", "2a", 0, 0, 0], ["Mo", "2d", 0, 0.5, 0.5], ["O", "4i", 0.2596, 0, 0.1582], ["O", "8j", 0.056, 0.2589, 0.3207]], "relaxed_in": "r²SCAN+U (U = 2.5 eV on Fe and 2.7 eV on Mo)", "starting_structure": "a calculated one from the Alexandria database"}, "values": {"gap_slope_with_pressure_meV_per_GPa": -24.5, "gap_slope_with_log_volume_eV": 3.66, "least_direct_gap_slope_with_log_volume_eV": 2.41, "log_moment_slope_with_log_volume": -0.13, "hydrostatic_bulk_modulus_GPa": 149}, "ground_state": {"method": "r²SCAN+U", "program": "dft", "energy_above_hull_meV_per_atom": 42, "band_gap_eV": 0.71, "magnetic_order": "antiferromagnetic"}, "notes_on_the_results": {"notes": ["With 2% less and more volume (steps of 0.02 in ln V), and the shape and atoms relaxed, in the same magnetic order, the pressure changes by +3.13 and −2.85 GPa, which is a bulk modulus of 149 GPa. Each 1% of volume changes a by 0.28%, b by 0.41% and c by 0.25%, and the angles too.", "The r²SCAN+U gap changes by −71 meV when squeezed and by +76 meV when stretched, so dE/d ln V is 3.66 eV and dE/dP is −24.5 meV per GPa.", "The least direct gap changes by −44 meV when squeezed and by +52 meV when stretched, so its dE/d ln V is 2.41 eV and its dE/dP is −16.1 meV per GPa.", "The integral of the spin density's size, which is 0.41 μB per atom, changes by +0.28% when squeezed and by −0.26% when stretched, so d ln m/d ln V is −0.13.", "Its elastic constants didn't settle whether the structure is mechanically stable, and these results are for it with its symmetry kept.", "The remaining notes are on the crystal's structure and ground state.", "Another structure of this formula, a measured one (COD 4002219) in space group P2_1/c, lies 37 meV per atom below the crystal."]}, "run_times": {"this_property": ["r²SCAN+U relaxation in a fixed cell, 7 runs (20 atoms, 192 k-points, spin-polarised): from 28 s (3 steps) to 2.3 min (5 steps) on 16 vCPUs, summing to 7.9 min.", "r²SCAN+U single point with band energies, 3 runs (20 atoms, 192 k-points, bands at 64 k-points, spin-polarised): 19 to 44 s each on 16 vCPUs, summing to 89 s.", "Together these used 2.5 vCPU-hours."]}}